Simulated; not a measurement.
{"formula": "La2ScZrAs4", "space_group": "P2/m", "property": "electric field gradients and quadrupole couplings", "method": {"name": "r²SCAN", "program": "dft", "known_error": "In our tests on 74 crystals, 83 quadrupole couplings of various elements lay typically 10% from the measured ones, and within 25% four times in five, though small ones can be far off."}, "notes": ["The gradients are for atoms at rest. Vzz is the tensor's principal value of largest size. A coupling is the size of eQVzz/h, for the isotope's tabulated quadrupole moment Q (Stone, IAEA, INDC(NDS)-0833, 2021). A site's number counts its element's sites in the structure's order."], "caution": "Some of these results are doubtful; see the notes after them.", "structure": {"cell": {"a": 7.096, "b": 4.098, "c": 7.16, "beta": 109.26}, "sites": [["La", "1a", 0, 0, 0], ["La", "1e", 0.5, 0.5, 0], ["Sc", "1f", 0, 0.5, 0.5], ["Zr", "1g", 0.5, 0, 0.5], ["As", "2m", 0.2412, 0, 0.7199], ["As", "2n", 0.2607, 0.5, 0.2798]], "relaxed_in": "r²SCAN", "starting_structure": "a calculated one from the Alexandria database"}, "values": {"sites": {"La1": {"Vzz_1e21_V_per_m2": -0.5, "asymmetry": 0.35, "isotope": "139La", "quadrupole_coupling_size_MHz": 2.5, "highest_NQR_line_MHz": 0.529}, "La2": {"Vzz_1e21_V_per_m2": -0.4, "asymmetry": 0.28, "isotope": "139La", "quadrupole_coupling_size_MHz": 1.99, "highest_NQR_line_MHz": 0.423}, "Sc": {"Vzz_1e21_V_per_m2": 0.42, "asymmetry": 0.71, "isotope": "45Sc", "quadrupole_coupling_size_MHz": 2.25, "highest_NQR_line_MHz": 0.457}, "Zr": {"Vzz_1e21_V_per_m2": 1.25, "asymmetry": 0.4, "isotope": "91Zr", "quadrupole_coupling_size_MHz": 5.31, "highest_NQR_line_MHz": 1.55}, "As1": {"Vzz_1e21_V_per_m2": -0.12, "asymmetry": 0.91, "Vzz_axis": "along b", "isotope": "75As", "quadrupole_coupling_size_MHz": 0.906, "highest_NQR_line_MHz": 0.512}, "As2": {"Vzz_1e21_V_per_m2": 0.49, "asymmetry": 0.58, "Vzz_axis": "along b", "isotope": "75As", "quadrupole_coupling_size_MHz": 3.66, "highest_NQR_line_MHz": 1.93}}}, "ground_state": {"method": "r²SCAN", "program": "dft", "energy_above_hull_meV_per_atom": 34, "magnetic_order": "none"}, "notes_on_the_results": {"notes": ["At As1, a coarser mesh of k-points changes the gradient by 23%.", "By Löwdin's projections, As1's p orbital along the axis of Vzz holds 1.35 electrons, and the two across it 1.33 each on average; As2's p orbital along the axis of Vzz holds 1.32 electrons, and the two across it 1.32 each on average. These counts move charge from anions to cations, so they compare only between sites with like neighbours, and to about 0.03 electron. In our tests an imbalance of under 0.2 electron followed the gradient poorly.", "At La1, La2, Sc and Zr, a coarser mesh of k-points may change the gradient by up to a quarter, or by 0.04 × 10²¹ V/m² where it is small.", "Where the asymmetry is near 1, Vzz's sign and axis say little."]}, "run_times": {"this_property": ["r²SCAN single point with electric field gradients, 2 runs (8 atoms): 19 s (960 k-points) and 38 s (1,920 k-points) on 16 vCPUs (AMD EPYC).", "r²SCAN single point (8 atoms, 420 k-points): 12 s on 16 vCPUs (AMD EPYC).", "Together these used 18 vCPU-minutes."]}}